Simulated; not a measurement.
{"formula": "La2Ir3CuGe4", "space_group": "P-4m2", "property": "Bader charges", "method": {"name": "r²SCAN, with Bader's analysis of the density", "program": "our DFT code", "known_error": "In our tests on over 100 crystals, our DFT code's and VASP's mean charges of an element differed by 0.01 e in the median, and by about 0.3 e at most, in perchlorates, where our DFT code's match a calculation with all the electrons."}, "notes": ["Sites are numbered by element in the order of the structure's list, and are given only where an element's atoms differ by 0.05 e or more.", "A Bader charge is not an oxidation state: in a salt it's usually smaller, and in an alloy it also counts how the atoms share the space.", "Our own script averages the atoms' charges, and gives any maximum of the density on a bond between two like atoms of a non-metal or metalloid to those atoms.", "Electrons between the atoms, as in an electride, count as an atom's unless the density has a maximum there.", "The values leave out spin–orbit coupling."], "values": {"mean_charges_e": {"La": 1.62, "Ir": -1.23, "Cu": -0.03, "Ge": 0.12}, "charges_of_unlike_sites_e": {"Ir1": -1.07, "Ir2": -1.31, "Ge1": 0.28, "Ge2": 0.27, "Ge3": -0.04}, "mean_basin_volumes_Å3": {"La": 20.6, "Ir": 22.9, "Cu": 14.4, "Ge": 15.8}}, "structure": {"cell": {"a": 4.323, "c": 10.03}, "sites": [["La", "2g", 0, 0.5, 0.2543], ["Ir", "1a", 0, 0, 0], ["Ir", "2g", 0, 0.5, 0.6255], ["Cu", "1b", 0.5, 0.5, 0], ["Ge", "1c", 0.5, 0.5, 0.5], ["Ge", "1d", 0, 0, 0.5], ["Ge", "2g", 0, 0.5, 0.8711]], "relaxed_in": "r²SCAN", "starting_structure": "a calculated one from the Alexandria database"}, "ground_state": {"method": "r²SCAN", "program": "our DFT code", "energy_above_hull_meV_per_atom": 45, "magnetic_order": "none"}, "run_times": {"this_property": ["Our DFT code, r²SCAN single point with Bader charges (10 atoms, 486 k-points): 59 s on 4 vCPUs (AMD EPYC)."]}}